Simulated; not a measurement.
{"formula": "Zn2FeTeO6", "space_group": "P1", "property": "relaxed structure and formation energy", "method": {"name": "r²SCAN+U (U = 2.5 eV on Fe)", "program": "dft", "known_error": "On oxides and halides with a U in our tests, it missed measured formation enthalpies by 0.03 eV per atom and volumes by 1% on average. Its competing phases and elements may have used one too. Put on one zero, their energies agreed within 0.13 meV per atom in nine of ten, but about one magnetic run in fifty ended in another state."}, "notes": ["A learned potential took the relaxation's first steps, and DFT finished it. No distortion of lower symmetry was looked for, except any that an order of spins or orbitals brings, so the crystal may be unstable against one.", "The values with spin–orbit coupling rest on a further run, with no atom moved and the spins started along c. All the others leave it out.", "The hull is built from a list of measured and predicted phases of these elements, in the same method. Most of those were relaxed by a learned potential and then loosely by DFT, which in a few left the potential's cell as it was.", "The energies of the metals with a U, and of O₂, F₂ and Cl₂, each have a shift that is fitted to measured formation enthalpies.", "A label such as Zn1 counts that element's sites, in the structure's order.", "The formation energy is relative to hcp Zn, Fe's fitted energy, trigonal Te and O₂'s fitted energy.", "Our list of phases has no other structure of this formula, so none was compared.", "Its gap is called direct or indirect in the zone of the magnetic cell, which is twice as large as the crystal's primitive cell and folds its bands.", "In our tests on oxides, the gap in r²SCAN with a U missed measured ones by 0.5 eV on average, and was about as often too wide as too narrow.", "r²SCAN+U can choose the wrong magnetic order, or give one to a crystal that really has none."], "caution": "Some of these results are doubtful; see the notes after them.", "structure": {"cell": {"a": 5.176, "b": 5.209, "c": 5.504, "alpha": 117.28, "beta": 91.23, "gamma": 119.25}, "sites": [["Zn", "1a", 0, 0, 0], ["Zn", "1a", 0.498, 0.9898, 0.4846], ["Fe", "1a", 0.2803, 0.5524, 0.8333], ["Te", "1a", 0.7881, 0.5673, 0.3566], ["O", "1a", 0.0412, 0.4496, 0.1406], ["O", "1a", 0.1621, 0.0302, 0.6164], ["O", "1a", 0.4153, 0.0996, 0.1469], ["O", "1a", 0.5868, 0.7402, 0.6212], ["O", "1a", 0.6809, 0.7222, 0.135], ["O", "1a", 0.8859, 0.451, 0.6206]], "relaxed_in": "r²SCAN+U (U = 2.5 eV on Fe)", "before_relaxation": {"source": "a calculated one from the Alexandria database", "space_group": "P1", "cell": {"a": 5.256, "b": 5.272, "c": 5.584, "alpha": 117.49, "beta": 90.85, "gamma": 119.34}, "sites": [["Zn", "1a", 0, 0, 0], ["Zn", "1a", 0.4952, 0.9908, 0.4849], ["Fe", "1a", 0.279, 0.5546, 0.8343], ["Te", "1a", 0.7863, 0.569, 0.3573], ["O", "1a", 0.0419, 0.4529, 0.1408], ["O", "1a", 0.1589, 0.0339, 0.6181], ["O", "1a", 0.4147, 0.0979, 0.1462], ["O", "1a", 0.582, 0.7397, 0.6207], ["O", "1a", 0.6798, 0.7239, 0.1362], ["O", "1a", 0.8834, 0.4545, 0.6218]]}}, "values": {"formation_energy_eV_per_atom": -1.499, "energy_above_hull_meV_per_atom": 61, "band_gap_eV": 0.8, "gap_is_direct": true, "least_direct_gap_eV": 0.8, "density_g_per_cm3": 6.24, "volume_Å3_per_atom": 10.92, "magnetic_order": "antiferromagnetic", "kind_of_order_is_decided_in_this_method": true, "net_moment_μB_per_formula_unit": 0.0, "formation_energy_with_spin_orbit_eV_per_atom": -1.492, "band_gap_with_spin_orbit_eV": 0.8, "dimensions_of_bonding": 3, "is_polar": true, "nearest_neighbours_Å": {"Te–O": 1.92, "Zn–O": 1.97, "Fe–O": 2.02}, "neighbours": {"Zn1 and Zn2": "6 O (3 at 1.97 to 2.02 and 3 at 2.27 to 2.39 Å) [ZnO₆ octahedron, uneven bonds, angles 68 to 112°]", "Fe": "6 O at 2.02 to 2.25 Å [FeO₆ octahedron, uneven bonds, angles 82 to 100°]", "Te": "6 O at 1.92 to 1.95 Å [TeO₆ octahedron, angles 84 to 96°]", "O1, O2, O3, O4, O5 and O6": "1 Te at 1.92 to 1.95 Å, 2 Zn (1 at 1.97 to 2.02 and 1 at 2.27 to 2.39 Å) and 1 Fe at 2.02 to 2.25 Å"}, "shortest_distances_of_other_pairs_Å": {"Zn–Fe": 3.02, "Zn–Zn": 3.71}, "lowest_mixture_of_other_formulas": [{"formula": "Zn3TeO6", "space_group": "C2/c", "share_of_atoms": 0.5, "formation_energy_eV_per_atom": -1.561, "structure_is_by_analogy": true}, {"formula": "Zn2Te3O8", "space_group": "C2/c", "share_of_atoms": 0.217, "formation_energy_eV_per_atom": -1.37, "structure_is_from": "the Materials Project"}, {"formula": "Fe2O3", "space_group": "R-3c", "share_of_atoms": 0.167, "formation_energy_eV_per_atom": -1.703, "structure_is_from": "the Materials Project"}, {"formula": "ZnFe2O4", "space_group": "Fd-3m", "share_of_atoms": 0.117, "formation_energy_eV_per_atom": -1.705, "structure_is_from": "the Materials Project"}], "energy_above_that_mixture_meV_per_atom": 61}, "notes_on_the_results": {"notes": ["Through its 6 O, Zn1 shares a face with 1 Te, edges with 3 Fe, and corners with 6 Zn (Zn–O–Zn 119 to 128°) and 3 Te. Through its 6 O, Zn2 shares a face with 1 Fe, edges with 3 Te, and corners with 6 Zn (Zn–O–Zn 119 to 128°) and 3 Fe. Through its 6 O, Fe shares a face with 1 Zn, edges with 3 Zn, and corners with 3 Zn and 6 Te. Through its 6 O, Te shares a face with 1 Zn, edges with 3 Zn, and corners with 3 Zn and 6 Fe.", "Occupations of the d shells' natural orbitals, out of 1 for each spin, with U = 2.5 eV on Fe: Fe, majority 1.00 × 3, 0.99 × 2 and minority 0.98, 0.12, 0.08, 0.04, 0.03.", "The electrons with a U may settle in several states, and this is the lowest that a search found in this cell."]}, "run_times": {"relaxation_and_ground_state": ["The learned potential PET-OMat, first guess at the structure, which DFT may not use (10 atoms): 11 s on 4 vCPUs (AMD EPYC).", "r²SCAN+U single point, 6 runs: from 21 s (20 atoms, 24 k-points, spin-polarised, light settings) to 2.0 min (10 atoms, 100 k-points, spin-polarised) on 4 vCPUs (AMD EPYC), summing to 4.3 min.", "r²SCAN+U single point, 15 runs (spin-polarised): from 14 s (10 atoms, 210 k-points, light settings) to 47 s (20 atoms, 196 k-points) on 16 vCPUs (AMD EPYC), summing to 6.0 min.", "r²SCAN+U search for the lowest filling of the orbitals, 2 runs (spin-polarised, light settings): 29 s (20 atoms, 12 k-points) and 35 s (10 atoms, 3×3×3 k-mesh) on 4 vCPUs (AMD EPYC).", "r²SCAN+U relaxation, 3 runs (10 atoms, spin-polarised): from 35 s (7×7×7 k-mesh, 2 steps) to 47 s (210 k-points, 7 steps) on 16 vCPUs (AMD EPYC), summing to 2.1 min.", "r²SCAN+U single point with band energies, 3 runs (20 atoms, spin-polarised): from 21 s (60 k-points, bands at 12 k-points) to 1.9 min (196 k-points, bands at 304 k-points) on 16 vCPUs, summing to 3.0 min.", "r²SCAN+U+SOC single point with band energies (20 atoms, 60 k-points, bands at 12 k-points): 4.0 min on 16 vCPUs (AMD EPYC).", "Together these used 4.4 vCPU-hours."]}}